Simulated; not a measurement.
{"material": "amorphous Ga₃₇Mg₂₉In₂₈Sn₆ oxide", "nominal_atomic_percent": {"Ga": 15.51, "In": 11.74, "Mg": 12.16, "O": 58.07, "Sn": 2.52}, "how_its_cells_were_made": "The learned potential PET-MAD-S 1.6 cooled 6 melts of about 99 atoms (starting temperature 3100 to 3800 K) at 67 to 83 K/ps, with its pressure corrected to DFT's, to 45% of their starting temperature, and then to 300 K in a few ps. VASP, in r²SCAN+rVV10 without spin, then relaxed each glass's atoms and volume at 0 K. Springs kept the hot anions from pairing. So fast a quench leaves more disorder than a real glass has, and the composition may really crystallise or unmix.", "cells": 6, "density": {"method": "The volume that VASP's r²SCAN+rVV10 gave after the learned potential's quench.", "known_error": "It was 4% from the measured density (root mean square) in 45 oxide glasses and dense films.", "g_per_cm3": 5.38}, "thermal_conductivity": {"method": "Calculated by the harmonic theory of Allen and Feldman, in r²SCAN+rVV10 without spin, by our plane-wave PAW DFT code. That relaxed each cell's atoms again at its volume, to 0.003 eV/Å, and found its force constants by perturbation theory, at 500 eV and Γ. They were interpolated to 4×4×4 wavevectors, with the long-ranged forces of the Born charges. A mode's diffusivity sums its couplings to the others by the heat flux, and we gave that sum's delta function a Gaussian's standard deviation of 1.1 to 1.2 meV, which is four spacings of the lower half of the modes. The modes have Bose–Einstein statistics, and the structure is frozen at every temperature. Anharmonicity, the long free paths of sound waves, any electrons' heat and a film's interfaces are left out.", "known_error": "It usually reads low, and it failed its check on films. For about 55 bulk oxide glasses at room temperature, it gave a median 0.8 of the measured value, and 0.65 to 1.1 for eight in ten. About a quarter of those were measured as diffusivities, which we multiplied by our own heat capacities. For 19 oxide and nitride films the median was 0.8 too, but that range was 0.5 to 1.6, and it predicted the changes between one laboratory's films no better than assuming none. In–Zn and In–Ga–Zn oxides read 0.45 to 0.75, and no oxide of Hf or Zr could be checked. Other temperatures are nearly unchecked, and the cold values can be much lower still, as Si₃N₄'s was at 100 K.", "numerical_tests": "In tests on three to fourteen oxide cells each, other k-points, a higher cutoff or HSE06 moved the value at 300 K by under 2%. Twice the atoms moved Al₂O₃'s by 2%, and SiO₂'s by −1 ± 8%. VASP's force constants, with our own sum, agreed within 3% in two cells.", "cautions": ["Some of these results are doubtful; see the notes after them."], "at_300_k_w_per_m_k": 0.845, "its_standard_error_over_the_cells": 0.01, "by_cell_at_300_k_w_per_m_k": {"1": 0.832, "2": 0.813, "3": 0.859, "4": 0.8, "5": 0.877, "6": 0.89}, "thermal_diffusivity_at_300_k_mm2_per_s": 0.328, "by_temperature_w_per_m_k": {"100 K": 0.441, "150 K": 0.602, "200 K": 0.714, "250 K": 0.791, "300 K": 0.845, "400 K": 0.911, "500 K": 0.946, "600 K": 0.967}, "notes_on_the_results": {"cautions": ["In cell 2, the Bragg reflections are near or over our limit for a glass, so there may be some crystalline order."]}}, "minimum_thermal_conductivity": {"method": "Cahill and Pohl's formula, for comparison, with the speeds of sound from Voigt's averages of VASP's r²SCAN+rVV10 elastic constants. For those a learned potential proposed how the ions follow a strain.", "known_error": "For about 75 oxides and nitrides, the value at 300 K was a median 1.0 times the measured one, and 0.7 to 1.6 for eight in ten. Such cells' Young's moduli average about a fifth under the measured ones, so the speeds are probably a tenth low.", "longitudinal_and_transverse_speeds_km_per_s": [5.57, 2.87], "at_300_k_w_per_m_k": 1.0, "at_high_temperature_w_per_m_k": 1.2}, "thermodynamics": {"method": "Our harmonic sums over the same r²SCAN+rVV10 modes of our DFT code, at constant volume.", "known_error": "They weren't checked against measurements. They leave out anharmonicity, expansion, the glass transition and the configurational entropy.", "heat_capacity_j_per_g_k": {"100 K": 0.193, "150 K": 0.295, "200 K": 0.375, "250 K": 0.435, "300 K": 0.479, "400 K": 0.533, "500 K": 0.564, "600 K": 0.583}, "vibrational_entropy_at_300_k_j_per_k_and_mole_of_atoms": 19.5, "zero_point_energy_mev_per_atom": 67.7}, "vibrations": {"method": "Our sums over the same harmonic r²SCAN+rVV10 modes and Allen–Feldman diffusivities of our DFT code, with the cells pooled. A participation ratio is 1 where all atoms share a mode's energy equally.", "known_error": "They weren't checked against measurements. In four cells of various glasses, VASP's wavenumbers agreed within about 5 cm⁻¹ (root mean square). So small a cell describes the lowest band poorly, and overstates a localised mode's participation ratio.", "columns": ["per cent of the modes", "their mean diffusivity in mm²/s", "per cent of the conductivity at 300 K", "their mean participation ratio at Γ", "per cent of the infrared intensity at Γ, by the Born charges of every cell"], "by_wavenumber_per_cm": {"0 to 50": [1.2, 1.113, 5.2, 0.19, 0.3], "50 to 100": [6.8, 0.546, 14.7, 0.25, 1.1], "100 to 150": [9.7, 0.433, 16.3, 0.31, 1.8], "150 to 200": [9.4, 0.377, 13.5, 0.37, 3.7], "200 to 250": [8.5, 0.34, 10.5, 0.4, 5.5], "250 to 300": [7.8, 0.296, 8.0, 0.39, 6.4], "300 to 350": [7.8, 0.26, 6.7, 0.38, 7.9], "350 to 400": [7.3, 0.24, 5.4, 0.35, 10.6], "400 to 450": [6.8, 0.241, 4.7, 0.31, 14.1], "450 to 500": [6.3, 0.24, 4.0, 0.28, 13.1], "500 to 550": [6.3, 0.222, 3.4, 0.28, 12.7], "550 to 600": [5.9, 0.212, 2.8, 0.24, 7.6], "600 to 650": [5.3, 0.199, 2.1, 0.21, 6.6], "650 to 700": [5.2, 0.177, 1.6, 0.17, 4.3], "700 to 750": [3.6, 0.124, 0.7, 0.11, 2.7], "750 to 800": [1.6, 0.058, 0.1, 0.06, 1.2], "800 to 850": [0.4, 0.013, 0.0, 0.02, 0.3], "850 to 900": [0.1, 0.006, 0.0, 0.02, 0.2]}}, "dielectric_response": {"method": "Perturbation theory in r²SCAN+rVV10 by our DFT code, on a shifted 2×2×2 mesh, with the ions' part from the harmonic modes at Γ. One soft mode can dominate that part in a cell, so these are medians over every cell.", "known_error": "These weren't themselves checked against measurements. In 356 oxide cells both constants were a median 2% above those of a method in VASP, whose static constant erred by about 25% against measured oxides. That one was 1.6 to 1.8 times too high for five of nine films with much La or Zr, and only 0.4 to 0.6 of the four highest measured constants, those of Nb₂O₅, SrTa₂O₆, LaLuO₃ and a bismuth borate.", "electronic_dielectric_constant": 3.75, "static_dielectric_constant": 13.8, "mean_born_charges_e": {"Ga": 2.89, "In": 3.15, "Mg": 2.07, "O": -2.01, "Sn": 3.92}}, "run_times": ["r²SCAN+rVV10 relaxation, perturbation theory with a field and Allen–Feldman sums in our DFT code, 6 runs (98 to 100 atoms): 530 to 716 s each on 16 vCPUs (AMD EPYC)."]}